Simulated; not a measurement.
{"formula": "LaY2PuS4", "space_group": "P2/m", "property": "relaxed structure and formation energy", "method": {"name": "r²SCAN", "program": "dft", "known_error": "On compounds of Pa to Cm in our tests, with or without rVV10, it missed over 50 measured formation enthalpies by 0.07 to 0.08 eV per atom and 147 volumes by 2.2% on average."}, "notes": ["A learned potential took the relaxation's first steps, and DFT finished it. No distortion of lower symmetry was looked for, except any that an order of spins or orbitals brings, so the crystal may be unstable against one.", "The values with spin–orbit coupling rest on a further run, with no atom moved and the spins started along c. All the others leave it out. With Pa to Cm we haven't tested the coupling's effect on the formation energy against measurement, and it can differ much between functionals and between programs.", "The hull is built from a list of measured and predicted phases of these elements, in the same method. Most of those were relaxed by a learned potential and then loosely by DFT, which in a few left the potential's cell as it was.", "In our tests the cohesive energies of 22 transition metals missed by 0.4 eV per atom on average, and a compound carries its elements' errors in proportion.", "In our tests the cohesive energies of Th to Cm missed by up to 1 eV per atom.", "The density takes Pu's mass number as 244.", "The states at the Fermi level are averaged over about 0.1 eV.", "A label such as Y1 counts that element's sites, in the structure's order.", "Our list of phases has no other structure of this formula, so none was compared.", "A partly filled 5f shell has several states in r²SCAN, and a calculation can end in one that is up to 0.1 eV per atom above the lowest, with another gap and another ranking of the magnetic orders. In our tests, r²SCAN's volumes for metals with moments on plutonium ran from 6% too small to 10% too large.", "The moments on plutonium are the spins alone, without the orbital moment, which opposes the spin and is usually as large or larger. The real moments on plutonium, and their order, may be quite different, and in many such metals they vanish. With five 5f electrons plutonium's real moment is about 1 μB at most, and with six it is zero, so a larger spin here doesn't mean a larger real moment.", "Plutonium has no stable isotope, so this crystal is radioactive.", "DFT can miss strong correlation in the 5f bands of plutonium, so the real states at the Fermi level may be quite different.", "r²SCAN can give a metal moments that are too large, or that the real one lacks, and can choose the wrong order."], "values": {"formation_energy_eV_per_atom": -2.297, "energy_above_hull_meV_per_atom": 5, "cohesive_energy_eV_per_atom": 5.7, "band_gap_eV": 0.0, "states_at_fermi_level_per_eV_per_atom": 0.58, "unenhanced_sommerfeld_coefficient_mJ_per_K2_per_mol_of_atoms": 1.37, "density_g_per_cm3": 6.33, "volume_Å3_per_atom": 22.58, "magnetic_order": "antiferromagnetic", "kind_of_order_is_decided_in_this_method": true, "net_moment_μB_per_formula_unit": 0.0, "formation_energy_with_spin_orbit_eV_per_atom": -2.278, "band_gap_with_spin_orbit_eV": 0.0, "states_at_fermi_level_with_spin_orbit_per_eV_per_atom": 0.58, "dimensions_of_bonding": 3, "is_polar": false, "nearest_neighbours_Å": {"Y–S": 2.75, "Pu–S": 2.86, "La–S": 2.9}, "neighbours": {"La": "6 S (2 at 2.90 and 4 at 2.91 Å), 2 La at 3.98 Å and 4 Pu at 3.98 Å [LaS₆ octahedron, angles 86 to 94°]", "Y1": "6 S at 2.79 Å [YS₆ octahedron]", "Y2": "6 S at 2.75 Å [YS₆ octahedron]", "Pu": "6 S (4 at 2.86 and 2 at 2.87 Å) [PuS₆ octahedron, angles 86 to 94°]", "S1": "3 Y (1 at 2.75 and 2 at 2.79 Å), 2 Pu at 2.86 Å and 1 La at 2.90 Å", "S2": "3 Y (2 at 2.75 and 1 at 2.79 Å), 1 Pu at 2.87 Å and 2 La at 2.91 Å"}, "shortest_distances_of_other_pairs_Å": {"Y–Y": 3.98, "Pu–Pu": 3.98}, "lowest_mixture_of_other_formulas": [{"formula": "Y3PuS4", "space_group": "Cmmm", "share_of_atoms": 0.5, "formation_energy_eV_per_atom": -2.263, "structure_is_by_analogy": true}, {"formula": "YPuS2", "space_group": "R-3m", "share_of_atoms": 0.25, "formation_energy_eV_per_atom": -2.249, "structure_is_by_analogy": true}, {"formula": "LaS", "space_group": "Fm-3m", "share_of_atoms": 0.25, "formation_energy_eV_per_atom": -2.435, "structure_is_from": "the Materials Project"}], "energy_above_that_mixture_meV_per_atom": 5}, "structure": {"cell": {"a": 6.89, "b": 3.975, "c": 6.983, "beta": 109.2}, "sites": [["La", "1a", 0, 0, 0], ["Y", "1f", 0, 0.5, 0.5], ["Y", "1g", 0.5, 0, 0.5], ["Pu", "1e", 0.5, 0.5, 0], ["S", "2m", 0.2504, 0, 0.7368], ["S", "2n", 0.2605, 0.5, 0.2671]], "relaxed_in": "r²SCAN", "before_relaxation": {"source": "a calculated one from the Alexandria database", "space_group": "P2/m", "cell": {"a": 6.911, "b": 3.968, "c": 6.939, "beta": 109.16}, "sites": [["La", "1a", 0, 0, 0], ["Y", "1f", 0, 0.5, 0.5], ["Y", "1g", 0.5, 0, 0.5], ["Pu", "1e", 0.5, 0.5, 0], ["S", "2m", 0.2532, 0, 0.7415], ["S", "2n", 0.2606, 0.5, 0.2638]]}}, "notes_on_the_results": {"notes": ["Through its 6 S, La shares edges with 2 La, 6 Y and 4 Pu, and corners with 6 Y. Through its 6 S, Y1 shares edges with 4 La, 6 Y and 2 Pu, and corners with 6 Pu. Through its 6 S, Y2 shares edges with 2 La, 6 Y and 4 Pu, and corners with 6 La. Through its 6 S, Pu shares edges with 4 La, 6 Y and 2 Pu, and corners with 6 Y.", "The formation energy is relative to double hcp La, hcp Y (ferromagnetic in r²SCAN, unlike the real metal; the moments lower that metal by about 40 meV per Y atom), distorted δ-Pu (not its usual form, antiferromagnetic in r²SCAN, unlike the real metal) and orthorhombic S₈."]}, "run_times": {"relaxation_and_ground_state": ["The learned potential PET-OMat, first guess at the structure, which DFT may not use (8 atoms): 11 s on 4 vCPUs (AMD EPYC).", "r²SCAN single point, 4 runs (8 atoms, spin-polarised): from 12 s (54 k-points) to 27 s (200 k-points, light settings) on 4 vCPUs (AMD EPYC), summing to 84 s.", "r²SCAN single point, 13 runs (spin-polarised): from 14 s (8 atoms, 210 k-points, light settings) to 64 s (16 atoms, 105 k-points, light settings) on 16 vCPUs (Intel Xeon), summing to 6.4 min.", "r²SCAN relaxation, 3 runs (spin-polarised): from 76 s (8 atoms, 240 k-points, 6 steps) to 2.2 min (8 atoms, 480 k-points, 4 steps) on 16 vCPUs (Intel Xeon), summing to 5.2 min.", "r²SCAN single point with band energies (16 atoms, 264 k-points, bands at 182 k-points, spin-polarised): 2.0 min on 16 vCPUs (Intel Xeon).", "r²SCAN single point with density of states (16 atoms, 72 k-points, 576-point k-mesh for the density of states, spin-polarised): 36 s on 16 vCPUs (Intel Xeon).", "r²SCAN+SOC single point with density of states (16 atoms, 72 k-points, 576-point k-mesh for the density of states): 11 min on 16 vCPUs (Intel Xeon).", "Together these used 6.8 vCPU-hours."]}}